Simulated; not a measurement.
{"formula": "Sr2Cu2ZrS5", "space_group": "C2/m", "property": "orbital make-up of the electronic states", "method": {"name": "r²SCAN, with Löwdin's projections of the states", "program": "our DFT code", "known_error": "In our tests on 61 crystals, our DFT code and VASP agreed within 0.05 eV on a centre and 1 point on a share nine times in ten, but another choice of orbitals often changes a share by 10 to 60% of itself, and typically moves a centre by 0.1 eV, or by 0.3 for an early metal's d and 0.7 for a metal's p."}, "notes": ["Our DFT code projects the states on free atoms' orbitals, made orthogonal by Löwdin's method, and our own script averages over energy, so counts and shares are approximate.", "A shell's centre is the mean energy of the middle 80% of its filled states, over all its element's atoms, and its marks are the means around their 10% and 90% points. Its count includes its share of the bonds, so a formally empty shell has one too.", "Energies are from the valence-band top, and states are counted down to −12 eV, or −17 for Zr 4d and S 3p. A shell may have gaps between its marks, so its centre is a mean and needn't be a level. Weight in a distant band can pull a mark far out, and the centre too.", "The shares of the highest filled and the lowest empty state are means over any states that are degenerate with them. Those within 0.3 eV can differ, since a flatter band nearby can outweigh that state.", "The rest of the states lies in shells that aren't named, such as most elements' outer s, or in no orbital, as between the atoms. Most metals' empty p shells aren't projected on, so their neighbours' counts and shares take in part of that weight.", "The empty d shell of Sr is projected on for the shares, and not for the counts.", "The d shell of Sr is wide enough to take in part of the neighbours' states, so its weight in the filled states can be too high.", "The remaining notes are on the crystal's structure and ground state.", "r²SCAN puts Cu's and Ag's filled d levels too high, so such a compound's gap is typically 0.6 to 1.1 eV too narrow, and can close."], "values": {"filled_shells": {"Cu 3d": {"electrons_per_atom": 9.7, "centre_eV": -2.29, "lower_mark_eV": -4.1, "upper_mark_eV": -0.9}, "Zr 4d": {"electrons_per_atom": 2.7, "centre_eV": null, "lower_mark_eV": null, "upper_mark_eV": -1.4}, "S 3p": {"electrons_per_atom": 5.1, "centre_eV": -3.47, "lower_mark_eV": -5.2, "upper_mark_eV": -1.0}}, "shares_within_0.3_eV_of_the_valence_band_top_percent": {"S 3p": 53, "Cu 3d": 40, "Sr 4d": 3, "Zr 4d": 2, "the rest": 3}, "shares_within_0.3_eV_of_the_conduction_band_bottom_percent": {"Zr 4d": 69, "S 3p": 13, "Cu 3d": 5, "Sr 4d": 5, "the rest": 8}, "shares_of_the_highest_filled_state_percent": {"S 3p": 58, "Cu 3d": 39, "Sr 4d": 1, "the rest": 1}, "shares_of_the_lowest_empty_state_percent": {"Zr 4d": 67, "S 3p": 9, "Sr 4d": 9, "Cu 3d": 5, "the rest": 10}}, "structure": {"cell": {"a": 13.078, "b": 3.877, "c": 9.118, "beta": 116.47}, "sites": [["Sr", "4i", 0.1741, 0, 0.7021], ["Cu", "4i", 0.4444, 0, 0.7079], ["Zr", "2a", 0, 0, 0], ["S", "2d", 0, 0.5, 0.5], ["S", "4i", 0.1536, 0, 0.3011], ["S", "4i", 0.385, 0, 0.057]], "relaxed_in": "r²SCAN", "starting_structure": "a calculated one, made by putting other elements into a structure from the Materials Project or the Crystallography Open Database and relaxing it with the learned potential PET-OMat"}, "ground_state": {"method": "r²SCAN", "program": "our DFT code", "energy_above_hull_meV_per_atom": 0, "magnetic_order": "none"}, "notes_on_the_results": {"notes": ["Part of Zr 4d lies far down, among the s bands, which pull its lower mark down to −10.4 eV, and can pull its centre too, which comes out at −4.15 eV, so neither is given as a value."]}, "run_times": {"this_property": ["Our DFT code, r²SCAN single point with density of states, 2 runs (10 atoms, 8×8×8 k-mesh, 16×16×16 k-mesh for the density of states): 63 to 84 s each on 16 vCPUs (AMD EPYC).", "Of these, the runs added for the analysis of the shells (methods run: r²SCAN) used 17 vCPU-minutes.", "Of these, the runs added for the analysis of the band edges (methods run: r²SCAN) used 22 vCPU-minutes.", "A calculation may also rest on runs that weren't added for it."]}}